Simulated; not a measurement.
{"formula": "Na2In2(HPO4)4·H2O", "space_group": "P-1", "property": "relaxed structure and formation energy", "method": {"name": "r²SCAN", "program": "dft", "known_error": "On oxides and halides in our tests, it missed measured formation enthalpies by 0.07 eV per atom and volumes by 1% on average. Its competing phases and elements may have used any of our builds. Put on one zero, their energies agreed within 0.13 meV per atom in nine of ten, but about one magnetic run in fifty ended in another state."}, "notes": ["The hull is built from a list of measured and predicted phases of these elements, in the same method. Most of those were relaxed by a learned potential and then loosely by DFT, which in a few left the potential's cell as it was.", "A label such as Na1 counts that element's sites, in the structure's order.", "Our list of phases has no other structure of this formula, so none was compared.", "The gap in r²SCAN is typically 20 to 30% too narrow, by our tests."], "values": {"formation_energy_eV_per_atom": -1.98, "energy_above_hull_meV_per_atom": 0, "cohesive_energy_eV_per_atom": 4.65, "band_gap_eV": 4.82, "gap_is_direct": false, "least_direct_gap_eV": 4.91, "density_g_per_cm3": 3.2, "volume_Å3_per_atom": 11.33, "magnetic_order": "none", "dimensions_of_bonding": 3, "is_polar": false, "nearest_neighbours_Å": {"H–O": 0.96, "P–O": 1.51, "In–O": 2.1, "Na–O": 2.32}, "neighbours": {"Na1": "8 O at 2.32 to 3.08 Å [1 more O at 3.56 Å]", "Na2": "6 O at 2.32 to 2.91 Å [2 more O at 3.13 to 3.20 Å]", "In1 and In2": "6 O at 2.10 to 2.18 Å [InO₆ octahedron, angles 80 to 97°]", "H1, H3 and H5": "1 O at 0.99 to 1.01 Å, facing 1 O at 1.52 to 1.71 Å (O–H···O 167 to 176°)", "H2 and H6": "1 O at 0.98 to 0.99 Å, facing 1 O at 1.78 to 1.80 Å (O–H···O 159 to 168°)", "H4": "1 O at 0.96 Å, facing 1 O at 2.48 Å (O–H···O 122°)", "P1, P2, P3 and P4": "4 O at 1.51 to 1.61 Å", "O1, O9 and O17": "1 H at 0.99 to 1.01 Å, 1 P at 1.58 to 1.59 Å and 1 Na at 2.34 to 2.45 Å", "O2, O4, O5, O6, O10 and O11": "1 P at 1.51 to 1.53 Å, 1 In at 2.12 to 2.18 Å (P–O–In 131 to 145°) and 1 Na at 2.41 to 2.63 Å", "O3": "1 H at 0.99 Å, 1 P at 1.61 Å and 1 Na at 3.08 Å", "O7, O12 and O14": "1 P at 1.53 to 1.54 Å and 1 In at 2.13 to 2.17 Å (P–O–In 134 to 142°)", "O8 and O15": "1 P at 1.52 to 1.53 Å, 1 In at 2.10 to 2.11 Å (P–O–In 131 to 143°) and 1 Na at 2.78 to 2.91 Å", "O13": "2 H at 0.96 and 0.98 Å (107° apart) and 2 Na at 2.32 Å (Na–O–Na 110°)", "O16": "1 H at 1.52 Å (bonded to another atom), 1 P at 1.53 Å and 1 In at 2.16 Å (P–O–In 140°)"}, "shortest_distances_of_other_pairs_Å": {"Na–P": 3.16, "Na–In": 3.31, "Na–Na": 3.81}, "lowest_mixture_of_other_formulas": [{"formula": "NaInP2O7", "space_group": "P2_1/c", "share_of_atoms": 0.71, "formation_energy_eV_per_atom": -2.357, "structure_is_from": "the Materials Project"}, {"formula": "H2O", "space_group": "Cmc2_1", "share_of_atoms": 0.29, "formation_energy_eV_per_atom": -1.045, "structure_is_from": "the Materials Project"}], "energy_above_that_mixture_meV_per_atom": -4}, "measured": ["The calculation began from the structure of COD 9012246 (Mi et al., Journal of Solid State Chemistry, 2001, doi:10.1006/jssc.2000.9077).", "Measured on Na2In2(PO3(OH))4(H2O) (phase not stated): density 3.217 g/cm³ (triclinic, calculated from X-ray cell)."], "structure": {"cell": {"a": 9.367, "b": 9.247, "c": 9.4, "alpha": 61.36, "beta": 89.85, "gamma": 80.61}, "sites": [["Na", "2i", 0.1894, 0.4834, 0.2979], ["Na", "2i", 0.2592, 0.9194, 0.1803], ["In", "2i", 0.1294, 0.2644, 0.7836], ["In", "2i", 0.3685, 0.7509, 0.7051], ["H", "2i", 0.0461, 0.1096, 0.2935], ["H", "2i", 0.1267, 0.117, 0.5125], ["H", "2i", 0.2175, 0.5501, -0.0116], ["H", "2i", 0.3854, 0.6149, 0.4009], ["H", "2i", 0.4942, 0.0482, 0.2009], ["H", "2i", 0.4531, 0.5964, 0.2569], ["P", "2i", 0.0828, 0.6929, 0.5432], ["P", "2i", 0.0947, 0.8517, 0.909], ["P", "2i", 0.3631, 0.3426, 0.9939], ["P", "2i", 0.3845, 0.1608, 0.5828], ["O", "2i", 0.0456, 0.0646, 0.2171], ["O", "2i", 0.0446, 0.6898, 0.3884], ["O", "2i", 0.0396, 0.1762, 0.435], ["O", "2i", 0.0521, 0.7364, 0.0766], ["O", "2i", 0.0799, 0.5289, 0.6977], ["O", "2i", 0.1605, 0.992, 0.9086], ["O", "2i", 0.1946, 0.7427, 0.8544], ["O", "2i", 0.2266, 0.7543, 0.5285], ["O", "2i", 0.2563, 0.431, 0.0718], ["O", "2i", 0.2719, 0.2898, 0.6007], ["O", "2i", 0.2892, 0.2212, 0.9669], ["O", "2i", 0.3114, 0.0226, 0.5852], ["O", "2i", 0.364, 0.6382, 0.2909], ["O", "2i", 0.4094, 0.4788, 0.8375], ["O", "2i", 0.4508, 0.259, 0.4246], ["O", "2i", 0.4932, 0.2359, 0.1196], ["O", "2i", 0.4929, 0.9245, 0.2718]], "relaxed_in": "r²SCAN", "before_relaxation": {"source": "a measured one from the Crystallography Open Database", "space_group": "P-1", "cell": {"a": 9.269, "b": 9.301, "c": 9.433, "alpha": 60.92, "beta": 89.94, "gamma": 81.05}, "sites": [["Na", "2i", 0.1926, 0.477, 0.2964], ["Na", "2i", 0.2517, 0.9009, 0.1974], ["In", "2i", 0.1295, 0.2626, 0.7825], ["In", "2i", 0.3695, 0.7517, 0.7076], ["H", "2i", 0.078, 0.109, 0.256], ["H", "2i", 0.13, 0.127, 0.473], ["H", "2i", 0.221, 0.498, 0.003], ["H", "2i", 0.414, 0.596, 0.414], ["H", "2i", 0.464, 0.017, 0.192], ["H", "2i", 0.465, 0.593, 0.217], ["P", "2i", 0.0813, 0.6937, 0.5441], ["P", "2i", 0.096, 0.851, 0.9109], ["P", "2i", 0.3599, 0.3444, 0.9927], ["P", "2i", 0.3882, 0.1583, 0.5854], ["O", "2i", 0.0452, 0.0692, 0.2139], ["O", "2i", 0.0452, 0.6978, 0.385], ["O", "2i", 0.0457, 0.1861, 0.4291], ["O", "2i", 0.0531, 0.7369, 0.0792], ["O", "2i", 0.081, 0.5259, 0.6938], ["O", "2i", 0.1595, 0.9924, 0.9071], ["O", "2i", 0.197, 0.744, 0.8582], ["O", "2i", 0.2235, 0.7604, 0.5326], ["O", "2i", 0.2493, 0.4272, 0.0696], ["O", "2i", 0.2748, 0.2841, 0.6034], ["O", "2i", 0.2889, 0.225, 0.9612], ["O", "2i", 0.3171, 0.0199, 0.5878], ["O", "2i", 0.3701, 0.627, 0.3035], ["O", "2i", 0.4099, 0.4829, 0.8392], ["O", "2i", 0.4529, 0.2572, 0.4271], ["O", "2i", 0.4874, 0.2374, 0.1205], ["O", "2i", 0.489, 0.9241, 0.2707]]}}, "notes_on_the_results": {"notes": ["DFT reaches this structure both by itself and after a learned potential has taken the relaxation's first steps. No distortion of lower symmetry was looked for, except any that an order of spins or orbitals brings, so the crystal may be unstable against one.", "Through its 8 O, Na1 shares a face with 1 In, edges with 2 P, and corners with 1 Na, 2 In and 3 P. Through its 6 O, Na2 shares an edge with 1 In, and corners with 1 Na (Na–O–Na 110°), 1 In and 5 P. Through its 6 O, In1 shares a face with 1 Na, an edge with 1 Na, and corners with 1 Na and 6 P. Through its 6 O, In2 shares corners with 2 Na and 6 P. Through its 4 O, each P shares an edge with 0 to 1 Na, and corners with 1 to 3 Na and 3 In.", "The formation energy is relative to bcc Na, tetragonal In, H₂ molecules, black P (measured enthalpies usually start from red P or else from white P, which lies higher) and O₂ molecules.", "The relaxed crystal is itself among the listed phases, one from the Materials Project, and the Materials Project or the COD lists a sample in its space group.", "No moments survive from a start with parallel spins.", "The band gap is indirect, from the zone-boundary point k = (0.5, 0.5, 0.5) to Γ. The least direct gap lies at Γ. Here k is in the reciprocal axes of the conventional cell."]}, "run_times": {"relaxation_and_ground_state": ["The learned potential PET-MAD, first guess at the structure, which DFT may not use (62 atoms): 30 s on 4 vCPUs (AMD EPYC).", "r²SCAN single point, 3 runs (62 atoms): from 16 s (18 k-points, spin-polarised) to 26 s (60 k-points) on 16 vCPUs (AMD EPYC), summing to 64 s.", "r²SCAN relaxation, 2 runs (62 atoms): 28 s (18 k-points, 9 steps) and 30 s (12 k-points, 12 steps) on 16 vCPUs (AMD EPYC).", "r²SCAN single point with band energies, 2 runs (62 atoms, 18 k-points): 23 s (bands at 30 k-points) and 51 s (bands at 97 k-points) on 16 vCPUs (AMD EPYC).", "Together these used 54 vCPU-minutes."]}}